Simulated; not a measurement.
{"formula": "HfZr5C6", "space_group": "C2/m", "property": "surface energy and work function", "of": {"face": "(0 1 0)", "termination": "Zr2C2, with HfZrC2 at 1.66 Å beneath it as cut"}, "method": {"name": "r²SCAN on a slab", "program": "dft", "known_error": "In our r²SCAN tests, work functions were 0.2 eV too low on average and up to 0.7 (37 faces of 16 crystals), and five elements' mean surface energies within 21% of measurement; compounds' are untested."}, "notes": ["The surface stress is rough: in our test on one face of a metal, it went from 0.8 to 1.9 N/m with the mesh and the thickness.", "The cut breaks 25.6 Zr–C (2.35 to 2.36 Å) bonds per nm², for the two new faces together.", "The slab is bare and stoichiometric. A learned potential (PET-OMat) chose its cut and starting positions, from which r²SCAN relaxed it. A reconstruction may have been missed, and no other thickness was tried.", "The values leave out spin–orbit coupling."], "structure": {"cell": {"a": 5.756, "b": 9.968, "c": 5.757, "beta": 109.49}, "sites": [["Hf", "2a", 0, 0, 0], ["Zr", "2d", 0, 0.5, 0.5], ["Zr", "4g", 0, 0.3334, 0], ["Zr", "4h", 0, 0.1668, 0.5], ["C", "4i", 0.2484, 0, 0.7513], ["C", "8j", 0.2486, 0.1657, 0.2487]], "relaxed_in": "r²SCAN", "starting_structure": "a calculated one from the Alexandria database", "slab": {"atoms": 36, "thickness_A": 15.0, "surface_cell": {"a": 5.76, "b": 5.76, "gamma": 70.5}}}, "values": {"surface_energy_J_per_m2": 3.46, "work_function_eV": 3.36, "tensile_surface_stress_averaged_over_directions_N_per_m": 1.5, "outer_atoms_move_out_from_slab_middle_A": {"C": -0.09, "Zr": -0.14}}, "ground_state": {"method": "r²SCAN", "program": "dft", "energy_above_hull_meV_per_atom": 2, "magnetic_order": "none"}, "run_times": {"this_property": ["The learned potential PET-OMat, first guess at the structure, which DFT may not use (12 atoms): 12 s on 4 vCPUs (Intel Xeon).", "The learned potential PET-OMat, screening and relaxations of candidate slabs, 3 runs (at most 112 atoms): from 18 s (1 face) to 2.6 min (17 faces) on 16 vCPUs (AMD EPYC), summing to 3.5 min.", "r²SCAN relaxation in a fixed cell, 3 runs (cell with vacuum): from 25 s (36 atoms, 49 k-points, 5 steps) to 81 s (60 atoms, 24 k-points, 4 steps) on 16 vCPUs, summing to 2.4 min.", "r²SCAN single point, 6 runs: from 35 s (12 atoms, 1,344 k-points) to 2.9 min (60 atoms, 48 k-points, cell with vacuum) on 16 vCPUs, summing to 8.1 min.", "Together these used 3.8 vCPU-hours.", "These runs were for 3 cuts of its faces together."]}}